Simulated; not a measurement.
{"formula": "La2O2S", "space_group": "P-3m1", "property": "an insulator's gap by self-consistent GW, with excitons in the screening", "method": {"name": "QSGW with the vertex, starting from the crystal as relaxed in r²SCAN", "program": "VASP 6.6.1; our DFT code", "as_run": ["QSGW with the vertex, by VASP on top of our DFT code's G₀W₀, on the structure that r²SCAN relaxed in our DFT code, without spin–orbit coupling or phonons. Starting from HSE06, the levels and orbitals are iterated in both G and the screening, first plainly and then with the attraction between electrons and holes in the screening."], "by_quantity": ["band gap, least direct gap: QSGW with the vertex"], "in_general": "Quasiparticle self-consistent GW, with a vertex that adds the attraction between electrons and holes to its screening, and so removes most of plain QSGW's excess. A like method missed measured gaps by 0.3 eV on average over 101 crystals (Großmann and colleagues, 2025). Spin–orbit coupling and phonons, which both narrow gaps, are left out. Our DFT code calculates the first step and VASP the further cycles. Our own scripts extrapolate the first step in plane waves and k-points, add the cycles' change, corrected for their coarse mesh, and interpolate onto denser bands.", "caveats": ["The vertex's step is from 24 k-points, with 18 filled bands and 23 empty ones. The numerical error is about ±0.44 eV, its largest part from the vertex's bands and cycles."]}, "notes": ["QSGW with the vertex, by VASP on top of our DFT code's G₀W₀, on the structure that r²SCAN relaxed in our DFT code, without spin–orbit coupling or phonons. Starting from HSE06, the levels and orbitals are iterated in both G and the screening, first plainly and then with the attraction between electrons and holes in the screening.", "The attraction between electrons and holes makes the electrons screen more strongly, and that is what narrows the gap."], "values": {"band_gap_by_QSGW_with_the_vertex_in_eV": 4.83, "least_direct_gap_by_QSGW_with_the_vertex_in_eV": 5.2}, "structure": {"cell": {"a": 4.059, "c": 6.963}, "sites": [["La", "2d", "1/3", "2/3", 0.2807], ["O", "2d", "1/3", "2/3", 0.6277], ["S", "1a", 0, 0, 0]], "relaxed_in": "r²SCAN", "starting_structure": "a measured one from the Crystallography Open Database"}, "notes_on_the_results": {"notes": ["Band gap by QSGW with the vertex: 4.83 eV, indirect, from A to K. The least direct gap is 5.20 eV, at Γ.", "Between the two edge states HSE06 gives a gap of 4.11 eV, one step of GW from it gives 4.85, QSGW gives 5.14 and QSGW with the vertex gives 4.83."], "on_the_method": {"uncertainty_of_the_calculation": {"band gap": "0.44 eV"}}}, "run_times": {"this_calculation": ["Our DFT code, G₀W₀@HSE06 quasiparticle energies with their ground state, 2 runs (5 atoms, 246 bands, 100 eV screening cutoff): 19 s (24 k-points) and 40 s (72 k-points) on 4 vCPUs (Intel Xeon).", "Our DFT code, G₀W₀@r²SCAN quasiparticle energies with their ground state, 3 runs (5 atoms, 2×2×2 k-mesh): from 6 s (246 bands, 100 eV screening cutoff) to 27 s (966 bands, 260 eV screening cutoff) on 4 vCPUs, summing to 45 s.", "Our DFT code, G₀W₀@r²SCAN quasiparticle energies with their ground state (5 atoms, 2×2×2 k-mesh, 1,824 bands, 400 eV screening cutoff): 28 s on 16 vCPUs (AMD EPYC).", "Our DFT code, r²SCAN single point with band energies (5 atoms, 144 k-points, bands at 9 k-points): 4 s on 4 vCPUs (Intel Xeon)."]}}